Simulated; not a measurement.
{"material": "Zn₀.₃₁₂₅Mg₀.₆₈₇₅S₀.₆₂₅Se₀.₃₇₅/GaAs₀.₂₅P₀.₆₂₅Sb₀.₁₂₅ on Ge(110)", "family": "junctions between semiconductors of different families", "design": {"substrate": "Ge", "face": "110", "first": "Zn0.3125Mg0.6875S0.625Se0.375", "second": "GaAs0.25P0.625Sb0.125"}, "junction": "Zn₀.₃₁₂₅Mg₀.₆₈₇₅S₀.₆₂₅Se₀.₃₇₅/GaAs₀.₂₅P₀.₆₂₅Sb₀.₁₂₅ on Ge(110)", "substrate": "Ge", "face": "110", "method": "VASP. Each layer is strained to the substrate's lattice and relaxed in r²SCAN+rVV10. Its band edges are HSE06's, plus the shift that spin–orbit coupling gives the valence edge in r²SCAN. A superlattice of the two, relaxed in r²SCAN, lines them up. An alloy's conduction edge is the centre of its lowest unfolded valley. Its valence edge comes from the centre of its cell's three top levels, split again by the standard three-band formula, with its parents' calculated splitting under this strain and the cell's own strength of spin–orbit coupling.", "check_against_measurements": {"summary": "Against 14 measured junctions between families, the barrier for holes missed by 0.38 eV on average and by up to 0.75. Ten have germanium or its tin alloy as one side, six of them from one laboratory, and all ten steps came out too large in size. Only two join a III–V to a II–VI, and both came out about 0.2 eV too small. The other two, with silicon and copper chloride, came out 0.6 eV too small, and silicon-rich layers were left out of these rules after that was seen. Ten were measured on (001), where the offset depends on the interface's make-up, and all were calculated on (110). Barriers for electrons missed by 0.34 on average, their changes were no better than predicting none, and the gaps weren't scored.", "properties": {"barrier for holes": {"bar": "missed, with values 0.38 eV off on average against a bar of 0.34, though its error in a change is 0.17 where predicting no change has 0.49", "least_change_taken_as_resolved": "0.65 eV"}}, "failed": {"barrier for electrons": "an error in a change of 0.34 eV, against a bar of 0.17 and 0.33 for predicting no change"}}, "limits": "The atoms are at rest and the interfaces abrupt. Each layer is taken as coherent and uniform, whether or not it could be grown so. This method's gaps are mostly too small, by up to about 0.3 eV in cubic III–V compounds, 0.5 in cubic II–VI ones and 0.9 in ZnO, so it can close a narrow gap that is really open. Real interfaces between families mix and dope each other, which is left out. Against the centre of the top levels in cells of 256 atoms, in r²SCAN without spin–orbit coupling, an alloy's valence edge was mostly within 0.04 eV, but up to 0.12 too low in alloys of very unlike anions, whose highest, partly localised level lay up to 0.18 above it. The small cell also mixes the valleys, so the conduction edge can lie 0.3 eV above the cell's lowest level, and is then uncertain by about 0.1.", "definition": "A barrier is the step in energy that a carrier meets in passing from the first layer into the second, as the mean of the superlattice's two interfaces. For electrons it is the second layer's conduction edge less the first's, and for holes the first layer's valence edge less the second's.", "barriers_eV": {"HSE06": {"electrons": -0.094, "holes": -1.86}, "HSE06 with spin–orbit coupling": {"electrons": -0.094, "holes": -1.854}}, "alignment_as_calculated": "of type I, with both carriers in the second layer, though its smaller barrier is near enough to zero for the method's error to change the type", "first_layer": {"material": "Zn0.3125Mg0.6875S0.625Se0.375", "cell": "one special quasirandom structure of 32 atoms", "unstrained_a_by_Vegards_law_A": 5.667, "mean_strain_in_plane_percent": -0.3, "strain_along_growth_axis_percent": 0.17, "mean_tensile_stress_in_plane_GPa": -0.3, "mean_bond_lengths_A": {"Mg–S": 2.445, "Mg–Se": 2.535, "Zn–S": 2.356, "Zn–Se": 2.459}, "band_gap_eV": {"HSE06": 3.578, "HSE06 with spin–orbit coupling": 3.506}, "HSE06_valleys_above_conduction_edge_eV": {"Γ": [0.0], "X": [0.7, 0.7, 0.68], "Δ": [0.87, 0.88, 0.87], "L": [1.54, 1.48, 1.53, 1.33]}, "splitting_of_top_two_valence_bands_from_its_parents_under_this_strain_eV": 0.02, "small_cells_own_highest_level_above_the_valence_edge_eV": 0.029, "structure_before_relaxing": {"cell_A": [[7.99, 0.0, 0.0], [0.0, 11.3, 0.0], [0.0, 0.0, 8.029]], "symbols": ["Zn", "S", "Zn", "Se", "Mg", "S", "Zn", "S", "Mg", "S", "Mg", "Se", "Zn", "S", "Mg", "Se", "Mg", "Se", "Mg", "S", "Mg", "Se", "Zn", "S", "Mg", "S", "Mg", "Se", "Mg", "S", "Mg", "S"], "positions_A": [[0.0, 0.0, 1.004], [0.0, 1.412, 3.011], [1.998, 2.825, 3.011], [1.998, 4.238, 1.004], [0.0, 0.0, 5.018], [0.0, 1.412, 7.025], [1.998, 2.825, 7.025], [1.998, 4.238, 5.018], [0.0, 5.65, 1.004], [0.0, 7.062, 3.011], [1.998, 8.475, 3.011], [1.998, 9.888, 1.004], [0.0, 5.65, 5.018], [0.0, 7.062, 7.025], [1.998, 8.475, 7.025], [1.998, 9.888, 5.018], [3.995, 0.0, 1.004], [3.995, 1.412, 3.011], [5.993, 2.825, 3.011], [5.993, 4.238, 1.004], [3.995, 0.0, 5.018], [3.995, 1.412, 7.025], [5.993, 2.825, 7.025], [5.993, 4.238, 5.018], [3.995, 5.65, 1.004], [3.995, 7.062, 3.011], [5.993, 8.475, 3.011], [5.993, 9.888, 1.004], [3.995, 5.65, 5.018], [3.995, 7.062, 7.025], [5.993, 8.475, 7.025], [5.993, 9.888, 5.018]]}, "structure_after_relaxing": {"cell_A": [[7.99, 0.0, 0.0], [0.0, 11.3, 0.0], [0.0, 0.0, 8.028]], "symbols": ["Zn", "S", "Zn", "Se", "Mg", "S", "Zn", "S", "Mg", "S", "Mg", "Se", "Zn", "S", "Mg", "Se", "Mg", "Se", "Mg", "S", "Mg", "Se", "Zn", "S", "Mg", "S", "Mg", "Se", "Mg", "S", "Mg", "S"], "positions_A": [[0.016, 0.152, 1.001], [0.045, 1.434, 2.98], [1.909, 2.845, 3.078], [1.968, 4.181, 1.011], [-0.056, 0.088, 5.044], [-0.022, 1.498, 7.074], [1.893, 2.868, 6.965], [1.897, 4.204, 5.018], [-0.058, 5.679, 0.978], [-0.028, 6.939, 3.085], [1.985, 8.331, 3.029], [1.917, 9.889, 1.0], [-0.01, 5.588, 5.021], [-0.013, 6.962, 6.932], [1.988, 8.343, 7.008], [1.975, 9.878, 5.021], [3.973, 0.076, 0.988], [3.97, 1.541, 3.045], [6.105, 2.913, 2.987], [6.019, 4.218, 0.935], [4.05, 0.001, 5.04], [4.005, 1.598, 6.995], [6.084, 2.921, 7.02], [6.075, 4.233, 5.066], [4.052, 5.626, 0.981], [4.022, 6.974, 3.031], [6.007, 8.417, 3.086], [6.067, 9.923, 1.007], [3.989, 5.552, 5.041], [4.024, 7.009, 7.005], [6.022, 8.428, 6.955], [6.015, 9.89, 5.02]]}}, "second_layer": {"material": "GaAs0.25P0.625Sb0.125", "cell": "one special quasirandom structure of 32 atoms", "unstrained_a_by_Vegards_law_A": 5.573, "mean_strain_in_plane_percent": 1.38, "strain_along_growth_axis_percent": -0.66, "mean_tensile_stress_in_plane_GPa": 2.4, "mean_bond_lengths_A": {"Ga–As": 2.459, "Ga–P": 2.392, "Ga–Sb": 2.576}, "band_gap_eV": {"HSE06": 1.624, "HSE06 with spin–orbit coupling": 1.558}, "HSE06_valleys_above_conduction_edge_eV": {"Γ": [0.0], "L": [0.01, 0.02, 0.2, 0.21], "Δ": [0.2, 0.18, 0.19], "X": [0.26, 0.22, 0.2]}, "splitting_of_top_two_valence_bands_from_its_parents_under_this_strain_eV": 0.111, "small_cells_own_highest_level_above_the_valence_edge_eV": 0.012, "structure_before_relaxing": {"cell_A": [[7.99, 0.0, 0.0], [0.0, 11.3, 0.0], [0.0, 0.0, 7.817]], "symbols": ["Ga", "As", "Ga", "As", "Ga", "As", "Ga", "P", "Ga", "As", "Ga", "P", "Ga", "P", "Ga", "P", "Ga", "Sb", "Ga", "Sb", "Ga", "P", "Ga", "P", "Ga", "P", "Ga", "P", "Ga", "P", "Ga", "P"], "positions_A": [[0.0, 0.0, 0.977], [0.0, 1.412, 2.931], [1.998, 2.825, 2.931], [1.998, 4.238, 0.977], [0.0, 0.0, 4.885], [0.0, 1.412, 6.84], [1.998, 2.825, 6.84], [1.998, 4.238, 4.885], [0.0, 5.65, 0.977], [0.0, 7.062, 2.931], [1.998, 8.475, 2.931], [1.998, 9.888, 0.977], [0.0, 5.65, 4.885], [0.0, 7.062, 6.84], [1.998, 8.475, 6.84], [1.998, 9.888, 4.885], [3.995, 0.0, 0.977], [3.995, 1.412, 2.931], [5.993, 2.825, 2.931], [5.993, 4.238, 0.977], [3.995, 0.0, 4.885], [3.995, 1.412, 6.84], [5.993, 2.825, 6.84], [5.993, 4.238, 4.885], [3.995, 5.65, 0.977], [3.995, 7.062, 2.931], [5.993, 8.475, 2.931], [5.993, 9.888, 0.977], [3.995, 5.65, 4.885], [3.995, 7.062, 6.84], [5.993, 8.475, 6.84], [5.993, 9.888, 4.885]]}, "structure_after_relaxing": {"cell_A": [[7.99, 0.0, 0.0], [0.0, 11.3, 0.0], [0.0, 0.0, 7.829]], "symbols": ["Ga", "As", "Ga", "As", "Ga", "As", "Ga", "P", "Ga", "As", "Ga", "P", "Ga", "P", "Ga", "P", "Ga", "Sb", "Ga", "Sb", "Ga", "P", "Ga", "P", "Ga", "P", "Ga", "P", "Ga", "P", "Ga", "P"], "positions_A": [[-0.0, -0.085, 0.971], [0.028, 1.373, 2.967], [1.919, 2.942, 2.984], [1.998, 4.299, 0.944], [0.014, -0.125, 4.901], [0.011, 1.372, 6.822], [2.046, 2.803, 6.799], [1.995, 4.294, 4.927], [0.083, 5.794, 0.906], [0.011, 7.114, 2.963], [2.044, 8.519, 2.956], [1.999, 9.845, 0.948], [0.001, 5.641, 4.962], [0.014, 7.125, 6.813], [1.987, 8.458, 6.826], [1.998, 9.845, 4.919], [3.995, -0.112, 0.844], [3.986, 1.387, 2.951], [6.094, 2.858, 3.087], [5.993, 4.287, 0.959], [3.98, -0.152, 5.005], [3.977, 1.355, 6.81], [5.934, 2.722, 6.734], [5.994, 4.286, 4.944], [3.915, 5.818, 0.982], [3.977, 7.119, 2.967], [5.94, 8.5, 2.94], [5.99, 9.845, 0.948], [3.991, 5.672, 4.9], [3.98, 7.117, 6.825], [6.002, 8.442, 6.841], [5.99, 9.843, 4.918]]}}, "superlattice_before_relaxing": {"cell_A": [[7.99, 0.0, 0.0], [0.0, 11.3, 0.0], [0.0, 0.0, 31.714]], "symbols": ["Zn", "S", "Zn", "Se", "Mg", "S", "Zn", "S", "Mg", "S", "Mg", "Se", "Zn", "S", "Mg", "Se", "Mg", "Se", "Mg", "S", "Mg", "Se", "Zn", "S", "Mg", "S", "Mg", "Se", "Mg", "S", "Mg", "S", "Zn", "S", "Zn", "Se", "Mg", "S", "Zn", "S", "Mg", "S", "Mg", "Se", "Zn", "S", "Mg", "Se", "Mg", "Se", "Mg", "S", "Mg", "Se", "Zn", "S", "Mg", "S", "Mg", "Se", "Mg", "S", "Mg", "S", "Ga", "As", "Ga", "As", "Ga", "As", "Ga", "P", "Ga", "As", "Ga", "P", "Ga", "P", "Ga", "P", "Ga", "Sb", "Ga", "Sb", "Ga", "P", "Ga", "P", "Ga", "P", "Ga", "P", "Ga", "P", "Ga", "P", "Ga", "As", "Ga", "As", "Ga", "As", "Ga", "P", "Ga", "As", "Ga", "P", "Ga", "P", "Ga", "P", "Ga", "Sb", "Ga", "Sb", "Ga", "P", "Ga", "P", "Ga", "P", "Ga", "P", "Ga", "P", "Ga", "P"], "positions_A": [[0.016, 0.152, 1.001], [0.045, 1.434, 2.98], [1.909, 2.845, 3.078], [1.968, 4.181, 1.011], [7.934, 0.088, 5.044], [7.968, 1.498, 7.074], [1.893, 2.868, 6.965], [1.897, 4.204, 5.018], [7.932, 5.679, 0.978], [7.962, 6.939, 3.085], [1.985, 8.331, 3.029], [1.917, 9.889, 1.0], [7.98, 5.588, 5.021], [7.977, 6.962, 6.932], [1.988, 8.343, 7.008], [1.975, 9.878, 5.021], [3.973, 0.076, 0.988], [3.97, 1.541, 3.045], [6.105, 2.913, 2.987], [6.019, 4.218, 0.935], [4.05, 0.001, 5.04], [4.005, 1.598, 6.995], [6.084, 2.921, 7.02], [6.075, 4.233, 5.066], [4.052, 5.626, 0.981], [4.022, 6.974, 3.031], [6.007, 8.417, 3.086], [6.067, 9.923, 1.007], [3.989, 5.552, 5.041], [4.024, 7.009, 7.005], [6.022, 8.428, 6.955], [6.015, 9.89, 5.02], [0.016, 0.152, 9.029], [0.045, 1.434, 11.008], [1.909, 2.845, 11.106], [1.968, 4.181, 9.039], [7.934, 0.088, 13.072], [7.968, 1.498, 15.102], [1.893, 2.868, 14.993], [1.897, 4.204, 13.046], [7.932, 5.679, 9.006], [7.962, 6.939, 11.113], [1.985, 8.331, 11.057], [1.917, 9.889, 9.028], [7.98, 5.588, 13.049], [7.977, 6.962, 14.96], [1.988, 8.343, 15.036], [1.975, 9.878, 13.049], [3.973, 0.076, 9.016], [3.97, 1.541, 11.073], [6.105, 2.913, 11.015], [6.019, 4.218, 8.963], [4.05, 0.001, 13.068], [4.005, 1.598, 15.023], [6.084, 2.921, 15.048], [6.075, 4.233, 13.094], [4.052, 5.626, 9.009], [4.022, 6.974, 11.059], [6.007, 8.417, 11.114], [6.067, 9.923, 9.035], [3.989, 5.552, 13.069], [4.024, 7.009, 15.033], [6.022, 8.428, 14.983], [6.015, 9.89, 13.048], [7.99, 11.215, 17.027], [0.028, 1.373, 19.023], [1.919, 2.942, 19.04], [1.998, 4.299, 17.0], [0.014, 11.175, 20.957], [0.011, 1.372, 22.878], [2.046, 2.803, 22.855], [1.995, 4.294, 20.983], [0.083, 5.794, 16.962], [0.011, 7.114, 19.019], [2.044, 8.519, 19.012], [1.999, 9.845, 17.004], [0.001, 5.641, 21.018], [0.014, 7.125, 22.869], [1.987, 8.458, 22.882], [1.998, 9.845, 20.975], [3.995, 11.188, 16.9], [3.986, 1.387, 19.007], [6.094, 2.858, 19.143], [5.993, 4.287, 17.015], [3.98, 11.148, 21.061], [3.977, 1.355, 22.866], [5.934, 2.722, 22.79], [5.994, 4.286, 21.0], [3.915, 5.818, 17.038], [3.977, 7.119, 19.023], [5.94, 8.5, 18.996], [5.99, 9.845, 17.004], [3.991, 5.672, 20.956], [3.98, 7.117, 22.881], [6.002, 8.442, 22.897], [5.99, 9.843, 20.974], [7.99, 11.215, 24.856], [0.028, 1.373, 26.852], [1.919, 2.942, 26.869], [1.998, 4.299, 24.829], [0.014, 11.175, 28.786], [0.011, 1.372, 30.707], [2.046, 2.803, 30.684], [1.995, 4.294, 28.812], [0.083, 5.794, 24.791], [0.011, 7.114, 26.848], [2.044, 8.519, 26.841], [1.999, 9.845, 24.833], [0.001, 5.641, 28.847], [0.014, 7.125, 30.698], [1.987, 8.458, 30.711], [1.998, 9.845, 28.804], [3.995, 11.188, 24.729], [3.986, 1.387, 26.836], [6.094, 2.858, 26.972], [5.993, 4.287, 24.844], [3.98, 11.148, 28.89], [3.977, 1.355, 30.695], [5.934, 2.722, 30.619], [5.994, 4.286, 28.829], [3.915, 5.818, 24.867], [3.977, 7.119, 26.852], [5.94, 8.5, 26.825], [5.99, 9.845, 24.833], [3.991, 5.672, 28.785], [3.98, 7.117, 30.71], [6.002, 8.442, 30.726], [5.99, 9.843, 28.803]]}, "superlattice_after_relaxing": {"cell_A": [[7.99, 0.0, 0.0], [0.0, 11.3, 0.0], [0.0, 0.0, 31.714]], "symbols": ["Zn", "S", "Zn", "Se", "Mg", "S", "Zn", "S", "Mg", "S", "Mg", "Se", "Zn", "S", "Mg", "Se", "Mg", "Se", "Mg", "S", "Mg", "Se", "Zn", "S", "Mg", "S", "Mg", "Se", "Mg", "S", "Mg", "S", "Zn", "S", "Zn", "Se", "Mg", "S", "Zn", "S", "Mg", "S", "Mg", "Se", "Zn", "S", "Mg", "Se", "Mg", "Se", "Mg", "S", "Mg", "Se", "Zn", "S", "Mg", "S", "Mg", "Se", "Mg", "S", "Mg", "S", "Ga", "As", "Ga", "As", "Ga", "As", "Ga", "P", "Ga", "As", "Ga", "P", "Ga", "P", "Ga", "P", "Ga", "Sb", "Ga", "Sb", "Ga", "P", "Ga", "P", "Ga", "P", "Ga", "P", "Ga", "P", "Ga", "P", "Ga", "As", "Ga", "As", "Ga", "As", "Ga", "P", "Ga", "As", "Ga", "P", "Ga", "P", "Ga", "P", "Ga", "Sb", "Ga", "Sb", "Ga", "P", "Ga", "P", "Ga", "P", "Ga", "P", "Ga", "P", "Ga", "P"], "positions_A": [[0.017, 0.059, 1.001], [0.035, 1.324, 3.009], [1.91, 2.721, 3.084], [1.995, 4.116, 1.028], [7.943, -0.028, 5.048], [7.972, 1.372, 7.074], [1.906, 2.734, 6.966], [1.903, 4.081, 5.022], [7.929, 5.617, 0.99], [7.963, 6.816, 3.117], [1.978, 8.197, 2.985], [1.94, 9.778, 0.959], [7.985, 5.47, 5.05], [7.975, 6.853, 6.95], [1.982, 8.235, 6.989], [1.973, 9.749, 4.978], [3.982, 0.01, 0.965], [3.972, 1.42, 3.054], [6.092, 2.804, 3.0], [5.987, 4.145, 0.951], [4.053, -0.137, 5.027], [4.01, 1.448, 6.994], [6.08, 2.789, 7.007], [6.071, 4.12, 5.066], [4.05, 5.634, 0.973], [4.023, 6.874, 3.071], [6.015, 8.29, 3.067], [6.053, 9.803, 0.975], [3.985, 5.429, 5.053], [4.015, 6.898, 7.012], [6.016, 8.31, 6.944], [6.027, 9.768, 4.998], [0.015, 0.024, 9.025], [0.037, 1.332, 10.988], [1.907, 2.742, 11.097], [1.977, 4.073, 9.028], [7.953, -0.037, 13.021], [8.013, 1.347, 15.067], [1.91, 2.832, 15.067], [1.908, 4.081, 13.043], [7.932, 5.56, 9.013], [7.961, 6.808, 11.12], [1.976, 8.191, 11.033], [1.92, 9.763, 9.018], [7.99, 5.463, 13.068], [8.001, 6.943, 14.939], [1.98, 8.37, 15.117], [1.97, 9.74, 13.011], [3.978, -0.057, 9.028], [3.968, 1.427, 11.068], [6.093, 2.806, 10.976], [6.012, 4.112, 8.936], [4.044, -0.163, 13.013], [3.969, 1.383, 15.014], [6.074, 2.718, 14.941], [6.067, 4.118, 13.033], [4.054, 5.531, 9.03], [4.025, 6.859, 11.086], [6.017, 8.29, 11.116], [6.067, 9.79, 9.034], [3.981, 5.439, 13.1], [3.984, 6.979, 15.055], [6.012, 8.387, 15.054], [6.029, 9.767, 13.042], [7.987, 11.306, 17.08], [0.024, 1.513, 19.023], [1.914, 3.072, 19.044], [1.974, 4.363, 16.974], [0.014, 11.291, 20.952], [0.01, 1.497, 22.872], [2.046, 2.927, 22.86], [1.996, 4.419, 20.987], [0.062, 5.82, 17.026], [0.01, 7.241, 19.013], [2.039, 8.652, 19.039], [1.976, 9.956, 17.059], [0.001, 5.761, 21.014], [0.013, 7.243, 22.867], [1.987, 8.576, 22.901], [2.0, 9.963, 21.004], [3.998, 11.209, 17.01], [3.984, 1.524, 19.019], [6.093, 2.989, 19.145], [6.005, 4.307, 16.947], [3.98, 11.274, 21.067], [3.978, 1.485, 22.87], [5.936, 2.852, 22.803], [5.992, 4.413, 21.005], [3.924, 5.8, 17.122], [3.978, 7.239, 19.012], [5.946, 8.633, 19.011], [6.013, 9.948, 17.031], [3.99, 5.797, 20.955], [3.981, 7.237, 22.878], [6.002, 8.561, 22.902], [5.987, 9.963, 20.99], [7.988, 11.341, 24.853], [0.029, 1.487, 26.861], [1.919, 3.056, 26.872], [1.996, 4.421, 24.834], [0.006, 11.314, 28.818], [-0.006, 1.493, 30.756], [2.038, 2.847, 30.587], [1.99, 4.429, 28.802], [0.079, 5.915, 24.791], [0.017, 7.254, 26.835], [2.049, 8.666, 26.84], [2.0, 9.977, 24.835], [0.001, 5.776, 28.822], [-0.007, 7.15, 30.721], [1.978, 8.43, 30.58], [2.002, 9.982, 28.821], [3.996, 11.316, 24.728], [3.981, 1.493, 26.848], [6.09, 2.959, 27.014], [5.994, 4.399, 24.878], [3.992, 11.301, 28.94], [4.002, 1.546, 30.722], [5.953, 2.882, 30.642], [6.0, 4.429, 28.851], [3.916, 5.936, 24.857], [3.974, 7.249, 26.827], [5.938, 8.63, 26.809], [5.989, 9.973, 24.826], [3.993, 5.8, 28.751], [4.0, 7.166, 30.683], [6.01, 8.452, 30.572], [5.99, 9.982, 28.785]]}, "run_times": ["r²SCAN+rVV10 relaxation of a strained layer in VASP, 2 runs (32 atoms): 2,418 to 4,293 s each on 16 vCPUs (AMD EPYC, Intel Xeon).", "r²SCAN and HSE06 levels of a strained layer in VASP, 2 runs (32 atoms): 1,214 to 2,469 s each on 16 vCPUs (AMD EPYC, Intel Xeon).", "r²SCAN levels of a strained layer, without and with spin–orbit coupling, in VASP, 2 runs (32 atoms): 501 to 717 s each on 16 vCPUs (AMD EPYC).", "r²SCAN relaxation of the superlattice in VASP (128 atoms): 2,968 s on 60 vCPUs (Intel Xeon)."]}